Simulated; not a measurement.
{"material": "amorphous SiO₂/largely crystalline HfO₂ with an oxide layer of 50% B and 50% P", "family": "dipole layers between amorphous silica and largely crystalline hafnia", "design": {"dopant": "P", "codopant": "B", "share": 50}, "added_cations_1e14_per_cm2": {"B": 3.63, "P": 3.63}, "method": "Learned potentials made this structure. NEP89 quenched the two films, and PET-MAD relaxed them, and then, with every mass set to 25 u, melted the middle of the stack at 5000 K, held it at 3200 K for 4.5 ps, cooled it to 1400 K in 9 ps and then to 100 K, and relaxed it. r²SCAN at 500 eV (PAW, Γ point, dipole correction) then relaxed it for up to 12 steps, towards 0.12 eV/Å. Atoms tagged 0 stayed where the potentials put them, and those tagged 2 moved as one body. The undoped stacks' and crystalline oxides' values were calculated beforehand in the DFT code, with the same PAW files. A threshold shift is the vacuum step of a blank, which is the same stack with a layer of HfO₂, less this stack's. In trials with P alone, no chain of bonds joined the silica to the hafnia in 3 of 16 cells. The shift of such a cell is that of two separate faces with the oxide between them, and not of a bonded gate stack.", "check_against_measurements": "This method missed its check: for six elements, differences between mean shifts were 0.32 V off, where 0.25 was allowed and predicting no change gives 0.44. That supports a large change's direction, and not its size. The other quantities are unchecked. No measured shift was compared for B. No measured shift was compared for P.", "limits": "There is no silicon channel, gate metal or fixed charge, and the layer was put at the interface by hand. The potentials have no explicit long-range electrostatics. PET-MAD's energies favour large dipoles more than r²SCAN's do, so it probably exaggerates differences between layers. The slab's free faces can set its gap. The melt's height is fixed by an assumed volume for each oxide, which the added thickness mostly repeats.", "note": "This is one small glass. Its step scatters from glass to glass by 0.6 to 1.2 V, depending on the layer, so only the mean of many is a prediction. A state's shares are as the DFT code divides it among the atoms, and another division would give other shares.", "zero_of_the_shifts": "The blank only adds HfO₂ to HfO₂, which should shift nothing, yet its vacuum step lies 0.26 ± 0.05 V from that of the stack with no layer, for an unknown cause. So the zero of these shifts is unsure by about that much, and those from the blank were mostly more negative than the measured ones.", "threshold_shift_of_all_cells_V": {"mean": -0.343, "standard_error": 0.113, "cells": 126, "mean_from_the_stack_with_no_layer": -0.078}, "r2SCAN": {"vacuum_step_hafnia_less_silica_eV": -1.059, "slab_gap_eV": 4.186, "highest_filled_state_shares": {"O": 0.94, "Si": 0.0, "Hf": 0.06, "B": 0.0, "P": 0.0}, "lowest_empty_state_shares": {"O": 0.41, "Si": 0.0, "Hf": 0.59, "B": 0.0, "P": 0.0}, "threshold_shift_V": -0.718, "largest_force_left_eV_per_angstrom": 0.075, "dopants": {"B": {"effective_coordination_number": 2.99, "oxygen_bond_angstrom": 1.369, "share_of_its_oxygens_on_Si": 0.36, "share_of_its_oxygens_on_Hf": 0.45}, "P": {"effective_coordination_number": 3.96, "oxygen_bond_angstrom": 1.537, "share_of_its_oxygens_on_Si": 0.25, "share_of_its_oxygens_on_Hf": 0.69}}, "Si_O_Si_bridges": 43, "oxygens_on_one_Si": 10, "O_O_bonds": 0}, "structure_from_the_learned_potentials": {"cell_angstrom": [10.5, 10.5, 30.0], "elements": "O O Si O Si Si Si O O O O Si O O O O O O O Si O Si O Si O Si Si O O Si O Si O O O O O Si O O Si O Si Si O O Si O O O O Si Si O O O Si O Si O O O O O O O O Si O Si Si O O O O O Hf O O Hf Hf Hf O O Hf O O O O O Hf O O Hf Hf Hf Hf O O O O O Hf O Hf O O O Hf O O O O O O O Hf Hf Hf Hf Hf O Hf Hf O O O O O O Hf O O Hf O O O Hf O O Hf O O O O O O O B O O B P O O P P O O O O O B O B O P O", "tags": "101011100100100101101010100100100100001110111010000001001110011101100010112121111111211222211212121111211221211222221111112121111111211112211111111111111111111111111111", "positions_angstrom": [[3.52, 1.527, 10.346], [4.858, 1.587, 7.853], [5.03, 6.914, 9.676], [4.294, 5.002, 6.932], [9.795, 4.744, 14.54], [3.555, 2.131, 11.901], [1.234, 8.682, 13.737], [9.667, 4.363, 6.336], [8.791, 8.791, 8.479], [3.904, 3.719, 11.813], [9.619, 6.216, 7.999], [8.195, 3.984, 6.957], [4.202, 5.995, 10.662], [8.882, 0.385, 5.385], [7.023, 5.058, 6.601], [9.946, 3.672, 10.798], [2.601, 3.229, 6.12], [4.548, 1.393, 12.916], [7.844, 2.053, 10.654], [2.325, 1.642, 6.221], [10.146, 3.964, 15.888], [7.65, 1.052, 6.23], [0.204, 7.959, 12.756], [9.894, 7.629, 8.736], [5.364, 8.234, 12.688], [5.708, 5.776, 7.188], [1.197, 8.036, 6.46], [9.573, 5.858, 11.894], [0.794, 8.129, 8.057], [0.125, 5.529, 6.905], [6.003, 8.05, 10.279], [8.999, 10.402, 8.485], [2.305, 1.253, 7.824], [2.807, 8.579, 13.351], [0.942, 1.291, 5.478], [7.701, 0.554, 7.782], [5.988, 5.991, 8.776], [3.509, 1.893, 8.731], [6.977, 10.193, 11.519], [8.027, 7.926, 12.057], [3.27, 5.188, 11.675], [0.524, 9.231, 5.607], [6.585, 8.61, 11.681], [4.079, 7.533, 13.434], [0.463, 4.51, 13.425], [8.339, 3.732, 8.553], [0.219, 4.734, 11.802], [3.242, 3.494, 8.74], [4.696, 9.592, 7.297], [5.389, 7.23, 6.527], [7.774, 2.646, 6.178], [4.857, 0.524, 6.595], [4.173, 8.086, 7.204], [7.441, 4.404, 11.385], [3.883, 7.493, 8.698], [3.593, 0.827, 5.612], [8.396, 3.512, 10.25], [0.74, 10.216, 13.735], [9.546, 7.445, 11.783], [1.544, 5.079, 7.565], [6.196, 0.616, 5.697], [9.229, 0.485, 12.587], [3.406, 6.117, 12.986], [10.109, 7.676, 10.305], [0.556, 6.672, 5.839], [9.273, 0.164, 10.045], [1.692, 5.072, 11.23], [10.387, 0.167, 5.965], [2.803, 8.039, 6.344], [2.924, 4.26, 7.335], [8.304, 0.618, 11.262], [10.269, 0.291, 7.575], [5.091, 2.72, 21.343], [8.558, 1.043, 21.797], [6.074, 4.465, 22.792], [4.413, 9.405, 18.26], [1.799, 6.211, 23.768], [5.106, 6.149, 21.232], [3.513, 1.156, 19.94], [1.701, 6.018, 19.297], [5.311, 6.343, 19.128], [5.713, 1.682, 14.526], [4.604, 7.187, 14.92], [8.433, 8.077, 21.634], [9.484, 0.962, 23.546], [7.916, 2.858, 19.861], [2.502, 2.632, 17.546], [6.073, 0.964, 22.799], [8.27, 2.712, 23.893], [3.129, 7.963, 23.73], [6.962, 6.217, 22.173], [0.364, 9.743, 16.76], [6.521, 7.862, 19.184], [1.8, 9.708, 23.772], [3.846, 7.966, 21.778], [6.963, 2.713, 22.174], [2.093, 2.661, 19.65], [8.268, 6.207, 23.889], [7.602, 5.892, 20.181], [9.138, 4.223, 17.964], [4.132, 1.83, 15.786], [9.188, 9.58, 18.936], [9.486, 4.463, 23.533], [1.985, 2.733, 15.054], [7.177, 3.01, 17.686], [3.125, 0.96, 23.719], [0.048, 2.704, 22.83], [8.897, 7.518, 17.329], [6.963, 9.714, 22.177], [8.508, 4.343, 21.842], [2.58, 6.204, 21.917], [8.268, 9.708, 23.899], [0.047, 6.21, 22.833], [0.047, 9.708, 22.842], [6.072, 7.964, 22.8], [0.76, 4.458, 24.606], [3.998, 4.441, 21.849], [4.028, 0.963, 21.962], [8.868, 9.926, 16.948], [9.309, 4.594, 19.987], [5.26, 0.238, 19.277], [6.126, 4.797, 17.917], [9.485, 7.963, 23.542], [4.642, 8.621, 16.519], [3.127, 4.464, 23.718], [4.671, 6.725, 17.259], [0.349, 1.685, 19.719], [3.406, 7.228, 19.747], [6.76, 9.383, 16.838], [5.82, 1.75, 18.167], [5.504, 5.307, 15.892], [2.645, 9.682, 21.946], [0.759, 0.963, 24.615], [8.974, 1.025, 19.742], [7.094, 10.459, 20.182], [5.367, 10.076, 15.087], [10.165, 6.523, 19.731], [1.798, 2.71, 23.766], [0.758, 7.957, 24.614], [4.99, 9.72, 21.234], [8.5, 7.736, 19.529], [0.776, 4.293, 20.211], [0.915, 5.004, 17.662], [2.587, 2.703, 21.833], [8.566, 1.299, 17.709], [8.463, 4.279, 13.753], [6.111, 5.051, 13.553], [6.805, 2.657, 13.091], [1.45, 2.273, 13.86], [0.112, 1.916, 13.874], [8.66, 8.6, 15.2], [10.333, 0.679, 13.367], [3.089, 2.878, 16.158], [1.465, 7.637, 17.723], [2.084, 2.117, 12.657], [8.534, 7.222, 15.843], [7.136, 4.132, 12.936], [6.41, 3.341, 15.786], [1.047, 7.955, 15.206], [3.255, 4.515, 19.795], [9.534, 6.281, 15.083], [7.19, 6.521, 15.783], [6.574, 10.151, 15.722], [2.763, 9.276, 16.256], [10.294, 4.435, 17.191], [7.43, 0.629, 15.345], [1.418, 8.626, 16.593], [3.717, 4.275, 16.002]]}, "structure_after_r2SCAN": {"cell_angstrom": [10.5, 10.5, 30.0], "elements": "O O Si O Si Si Si O O O O Si O O O O O O O Si O Si O Si O Si Si O O Si O Si O O O O O Si O O Si O Si Si O O Si O O O O Si Si O O O Si O Si O O O O O O O O Si O Si Si O O O O O Hf O O Hf Hf Hf O O Hf O O O O O Hf O O Hf Hf Hf Hf O O O O O Hf O Hf O O O Hf O O O O O O O Hf Hf Hf Hf Hf O Hf Hf O O O O O O Hf O O Hf O O O Hf O O Hf O O O O O O O B O O B P O O P P O O O O O B O B O P O", "tags": "101011100100100101101010100100100100001110111010000001001110011101100010112121111111211222211212121111211221211222221111112121111111211112211111111111111111111111111111", "positions_angstrom": [[3.502, 1.476, 10.308], [4.858, 1.587, 7.853], [5.021, 6.897, 9.664], [4.294, 5.002, 6.932], [9.757, 4.725, 14.368], [3.486, 2.089, 11.843], [1.173, 8.628, 13.628], [9.667, 4.363, 6.336], [8.791, 8.791, 8.479], [3.823, 3.679, 11.78], [9.619, 6.216, 7.999], [8.195, 3.984, 6.957], [4.209, 5.937, 10.617], [8.882, 0.385, 5.385], [7.023, 5.058, 6.601], [9.908, 3.545, 10.742], [2.601, 3.229, 6.12], [4.474, 1.35, 12.847], [7.751, 2.016, 10.587], [2.325, 1.642, 6.221], [10.143, 3.963, 15.709], [7.65, 1.052, 6.23], [0.143, 7.792, 12.748], [9.894, 7.629, 8.736], [5.295, 8.183, 12.576], [5.708, 5.776, 7.188], [1.197, 8.036, 6.46], [9.518, 5.792, 11.653], [0.794, 8.129, 8.057], [0.125, 5.529, 6.905], [6.002, 8.046, 10.208], [8.999, 10.402, 8.485], [2.305, 1.253, 7.824], [2.736, 8.554, 13.195], [0.942, 1.291, 5.478], [7.701, 0.554, 7.782], [5.988, 5.991, 8.776], [3.509, 1.893, 8.731], [6.93, 10.158, 11.478], [7.984, 7.869, 12.002], [3.208, 5.146, 11.576], [0.524, 9.231, 5.607], [6.551, 8.575, 11.625], [3.989, 7.498, 13.294], [0.42, 4.491, 13.254], [8.339, 3.732, 8.553], [0.184, 4.681, 11.638], [3.242, 3.494, 8.74], [4.696, 9.592, 7.297], [5.389, 7.23, 6.527], [7.774, 2.646, 6.178], [4.857, 0.524, 6.595], [4.173, 8.086, 7.204], [7.388, 4.392, 11.267], [3.883, 7.493, 8.698], [3.593, 0.827, 5.612], [8.351, 3.462, 10.204], [0.662, 10.15, 13.568], [9.5, 7.387, 11.716], [1.544, 5.079, 7.565], [6.196, 0.616, 5.697], [9.129, 0.495, 12.556], [3.286, 6.087, 12.879], [10.132, 7.745, 10.294], [0.556, 6.672, 5.839], [9.265, 0.175, 10.04], [1.653, 5.025, 11.055], [10.387, 0.167, 5.965], [2.803, 8.039, 6.344], [2.924, 4.26, 7.335], [8.237, 0.602, 11.217], [10.269, 0.291, 7.575], [5.055, 2.738, 21.077], [8.522, 1.06, 21.538], [6.033, 4.48, 22.527], [4.369, 9.406, 18.059], [1.758, 6.226, 23.504], [5.064, 6.163, 21.004], [3.48, 1.18, 19.685], [1.687, 6.057, 19.128], [5.325, 6.335, 18.919], [5.678, 1.675, 14.403], [4.524, 7.156, 14.77], [8.394, 8.102, 21.372], [9.443, 0.977, 23.281], [7.866, 2.87, 19.617], [2.435, 2.679, 17.339], [6.032, 0.979, 22.534], [8.229, 2.727, 23.628], [3.088, 7.978, 23.465], [6.921, 6.232, 21.908], [0.366, 9.775, 16.594], [6.501, 7.883, 18.942], [1.758, 9.723, 23.507], [3.811, 7.993, 21.51], [6.922, 2.728, 21.909], [2.052, 2.682, 19.423], [8.227, 6.222, 23.624], [7.555, 5.907, 19.926], [9.107, 4.257, 17.751], [4.086, 1.84, 15.638], [9.144, 9.61, 18.688], [9.445, 4.478, 23.269], [1.975, 2.795, 14.852], [7.166, 3.023, 17.473], [3.084, 0.975, 23.455], [0.007, 2.72, 22.565], [8.888, 7.475, 17.118], [6.922, 9.729, 21.912], [8.457, 4.359, 21.586], [2.506, 6.215, 21.638], [8.227, 9.723, 23.634], [0.006, 6.225, 22.568], [0.006, 9.723, 22.577], [6.031, 7.979, 22.536], [0.718, 4.473, 24.341], [3.962, 4.455, 21.598], [3.993, 0.978, 21.709], [8.864, 9.983, 16.709], [9.294, 4.619, 19.758], [5.219, 0.252, 19.037], [6.116, 4.802, 17.706], [9.444, 7.978, 23.277], [4.645, 8.612, 16.344], [3.086, 4.479, 23.453], [4.649, 6.728, 17.083], [0.297, 1.719, 19.492], [3.403, 7.27, 19.538], [6.761, 9.382, 16.65], [5.83, 1.724, 17.892], [5.472, 5.323, 15.7], [2.591, 9.7, 21.685], [0.718, 0.978, 24.35], [8.937, 1.042, 19.497], [7.056, 10.482, 19.935], [5.359, 10.06, 14.896], [10.128, 6.539, 19.535], [1.757, 2.724, 23.502], [0.717, 7.972, 24.349], [4.949, 9.737, 20.982], [8.477, 7.759, 19.276], [0.753, 4.315, 20.003], [0.884, 5.051, 17.476], [2.551, 2.72, 21.578], [8.577, 1.349, 17.457], [8.418, 4.229, 13.606], [6.075, 5.079, 13.401], [6.702, 2.664, 12.94], [1.392, 2.242, 13.733], [0.072, 1.86, 13.829], [8.658, 8.606, 15.0], [10.27, 0.645, 13.277], [3.055, 2.911, 15.97], [1.464, 7.701, 17.611], [1.985, 2.041, 12.518], [8.505, 7.229, 15.636], [7.079, 4.126, 12.808], [6.378, 3.351, 15.582], [1.027, 7.928, 15.114], [3.23, 4.536, 19.553], [9.475, 6.266, 14.868], [7.139, 6.572, 15.565], [6.57, 10.132, 15.523], [2.762, 9.288, 16.071], [10.279, 4.464, 17.0], [7.43, 0.611, 15.141], [1.422, 8.658, 16.456], [3.691, 4.3, 15.814]]}, "run_times": ["melt and quench of 2 cells with the learned potential PET-MAD, 64 runs (168 atoms): 2,124 to 6,098 s each on 4 vCPUs (AMD EPYC, Intel Xeon).", "r²SCAN relaxation, 128 runs (168 atoms): 118 to 1,279 s each on 16 vCPUs (AMD EPYC, Intel Xeon).", "HSE06 single point, 4 runs (168 atoms): 417 to 1,063 s each on 16 vCPUs (AMD EPYC, Intel Xeon)."]}